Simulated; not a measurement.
{"material": "Pm-3m SrHg(100) on Pnma HfSi(110)", "family": "joints between two conductors", "design": {"substrate": "HfSi", "film": "SrHg", "fit": 1}, "method": "One abrupt interface between two stoichiometric slabs in vacuum, at 0 K, with the film strained to the substrate. Each crystal was relaxed beforehand in r²SCAN+rVV10 in VASP. The learned potential PET-MAD ranked its faces and endings, and with D3 chose the arrangement, and but for a ferromagnet set the film's thinning and inner displacements and each slab's far face, which DFT holds as they are. r²SCAN+rVV10 in our DFT code (PAW, 480 eV, dipole correction) relaxed up to 6 Å on each side of the interface, and the same atoms of each slab alone, for up to three pairs of endings. The values are those of the pair with the highest work of separation less what its two cuts cost in the potential.", "check_against_measurements": {"summary": "The works were compared with published values for 30 pairs. The 6 pairs of solid elements, whose values rest on estimated surface energies, were 0.27 J/m² off (root mean square), but the 24 of a metal on a carbide, nitride or boride, mostly measured as liquid drops and then raised by 28% (the median by which the solid metals' calculated surface energies exceed their liquids' measured surface tensions), were 1.3 J/m² too high on average, and their differences hardly beat predicting none (1.15 against 1.26 J/m²). The work functions of 41 faces, nearly all of elements, were 0.31 eV off, and 0.11 eV too low on average. Works between other compounds, and the distance, are unchecked. About a fifth of the library was added after this comparison: most of its magnets, ordered alloys and semimetals, every crystal of over 24 atoms, and those with Pr, Nd or a noble gas.", "properties": {"work of separation": {"bar": "missed, with an error in a change of 1.18 J/m², against a bar of 0.45 and 1.44 for predicting no change", "least_change_taken_as_resolved": "1.45 J/m²"}, "contact potential": {"bar": "missed, with an error in a change of 0.41 eV, against a bar of 0.30 and 0.82 for predicting no change", "least_change_taken_as_resolved": "0.45 eV"}}}, "known_limit": "Where a line on other endings gives only their values, their warnings weren't printed. Such an ending may have a field, charge in its bands, next to no gap or rearranged atoms, as about half of those in a test of junctions did.", "warnings": ["Nothing tests whether the two crystals would react, or whether this interface could be grown. Other faces, endings or oxygen contents can give very different values."], "substrate": {"formula": "HfSi", "space_group": "Pnma", "lattice_lengths_A": [6.853, 3.761, 5.218], "face": "(110)", "cells_in_the_ending": 1, "outer_planes_before_relaxing": "Si, Hf at 0.4 Å, Hf at 0.9 Å, Si₂ at 1.5 Å", "bare_work_function_eV": 4.09}, "film": {"formula": "SrHg", "space_group": "Pm-3m", "lattice_lengths_A": [3.949, 3.949, 3.949], "face": "(100)", "cells_in_the_ending": 1, "outer_planes_before_relaxing": "Hg, Sr at 2.0 Å", "bare_work_function_eV": 3.88}, "fit": "8 cells of SrHg(100) on 3 of HfSi(110), with [010] along [1-10], in 122.4 Å² and 132 atoms; the film is strained by −0.9% and −1.0% in the plane and +0.9% along its normal", "values": {"work_of_separation_J_per_m2": 1.8, "shortest_distance_across_A": 2.66, "contact_potential_eV": -0.22}, "standard_errors": {}, "definitions": {"work_of_separation_J_per_m2": "The energy to part the interface into two relaxed slabs, with the film still strained.", "shortest_distance_across_A": "The shortest distance between an atom of the substrate and one of the film.", "contact_potential_eV": "The film's work function less the substrate's, on the bare faces that join."}, "search": ["the learned potential PET-MAD, with D3's dispersion, relaxed 32 placings of 4 pairs of endings, and has a work of separation of 1.90 J/m² for this one", "HfSi ends, before relaxing and in one cell of its face, in Si, Hf at 0.4 Å, Hf at 0.9 Å, Si₂ at 1.5 Å", "SrHg ends, before relaxing and in one cell of its face, in Hg, Sr at 2.0 Å"], "other_endings": ["in the same DFT with HfSi ending in Hf, Si₂ at 0.6 Å, Hf at 1.2 Å, Hf at 1.6 Å, which ranks 0.08 J/m² behind: contact potential +0.08 eV and work of separation 1.67 J/m²", "in the same DFT with HfSi ending in Hf, Si₂ at 0.6 Å, Hf at 1.2 Å, Hf at 1.6 Å and SrHg ending in Sr, Hg at 2.0 Å, which ranks 0.31 J/m² behind: contact potential −0.83 eV and work of separation 1.43 J/m²"], "bonding": "shortest distance across 2.66 Å (Hg–Si, the film's atom first); contacts within 1.17 times their covalent radii and 0.7 Å of both atoms' shortest: Hg–Si 4.9 per nm² at 2.66–2.83 Å, Hg–Hf 10.6 per nm² at 2.87–3.55 Å, Sr–Si 2.5 per nm² at 3.10–3.34 Å, Sr–Hf 0.8 per nm² at 3.70 Å", "structure": {"cell_A": [[0.0, 7.817, 0.0], [-15.654, 0.0, 0.0], [0.0, 0.0, 35.84]], "symbols": "Si Hf Hf Si Si Hf Hf Si Si Hf Hf Si Si Hf Hf Si Si Hf Hf Si Si Hf Hf Si Si Hf Hf Si Si Hf Hf Si Si Hf Hf Si Si Hf Hf Si Si Hf Hf Si Si Hf Hf Si Si Hf Hf Si Si Hf Hf Si Si Hf Hf Si Si Hf Hf Si Si Hf Hf Si Si Hf Hf Si Si Hf Hf Si Si Hf Hf Si Si Hf Hf Si Sr Hg Sr Hg Sr Hg Sr Hg Sr Hg Sr Hg Sr Hg Sr Hg Sr Hg Sr Hg Sr Hg Sr Hg Sr Hg Sr Hg Sr Hg Sr Hg Sr Hg Sr Hg Sr Hg Sr Hg Sr Hg Sr Hg Sr Hg Sr Hg", "substrate_atoms": 84, "positions_from_the_learned_potential_A": [[-9.78, 5.69, 6.76], [-7.18, 4.98, 7.41], [-8.45, 0.05, 7.9], [-5.87, 7.2, 8.02], [-8.48, 2.69, 8.31], [-5.85, 1.88, 8.98], [-9.8, 4.86, 9.4], [-7.12, 4.04, 9.85], [-9.75, 7.44, 10.14], [-7.19, 6.63, 10.54], [-8.47, 1.83, 11.02], [-5.94, 1.01, 11.5], [-8.55, 4.42, 11.76], [-5.87, 3.6, 12.19], [-9.79, 6.61, 12.68], [-7.12, 5.8, 13.1], [-9.71, 1.38, 13.39], [-7.18, 0.55, 13.84], [-8.47, 3.58, 14.33], [-5.91, 2.75, 14.71], [-8.54, 6.17, 15.03], [-5.85, 5.33, 15.42], [-9.78, 0.54, 15.94], [-7.1, 7.49, 16.49], [-9.77, 3.05, 16.84], [-7.2, 2.29, 16.97], [-8.47, 5.29, 17.52], [-5.9, 4.52, 18.0], [-4.56, 5.69, 6.76], [-1.96, 4.98, 7.41], [-3.23, 0.05, 7.9], [-0.65, 7.2, 8.02], [-3.27, 2.69, 8.31], [-0.63, 1.88, 8.98], [-4.59, 4.86, 9.4], [-1.9, 4.04, 9.85], [-4.54, 7.44, 10.14], [-1.97, 6.63, 10.54], [-3.25, 1.83, 11.02], [-0.72, 1.01, 11.5], [-3.33, 4.42, 11.76], [-0.65, 3.6, 12.19], [-4.58, 6.61, 12.68], [-1.9, 5.81, 13.09], [-4.48, 1.37, 13.38], [-1.95, 0.56, 13.87], [-3.24, 3.57, 14.33], [-0.7, 2.77, 14.76], [-3.3, 6.17, 15.02], [-0.63, 5.38, 15.42], [-4.56, 0.51, 15.92], [-1.91, 7.54, 16.56], [-4.55, 3.03, 16.72], [-1.95, 2.36, 17.08], [-3.3, 5.29, 17.5], [-0.7, 4.74, 18.01], [-15.0, 5.69, 6.76], [-12.4, 4.98, 7.41], [-13.66, 0.05, 7.9], [-11.09, 7.2, 8.02], [-13.7, 2.69, 8.31], [-11.06, 1.88, 8.98], [-15.02, 4.86, 9.4], [-12.34, 4.04, 9.85], [-14.97, 7.44, 10.14], [-12.41, 6.63, 10.54], [-13.69, 1.83, 11.02], [-11.16, 1.01, 11.5], [-13.76, 4.42, 11.76], [-11.09, 3.6, 12.19], [-15.01, 6.62, 12.68], [-12.33, 5.81, 13.1], [-14.93, 1.39, 13.39], [-12.39, 0.58, 13.84], [-13.68, 3.59, 14.32], [-11.12, 2.78, 14.76], [-13.75, 6.2, 15.0], [-11.08, 5.37, 15.45], [-15.0, 0.55, 15.94], [-12.38, 7.59, 16.47], [-14.97, 3.12, 16.71], [-12.42, 2.39, 17.05], [-13.71, 5.37, 17.47], [-11.1, 4.78, 18.09], [-13.61, 5.11, 29.08], [-11.66, 7.06, 27.2], [-13.61, 5.11, 25.15], [-11.65, 6.98, 23.3], [-13.68, 5.13, 21.07], [-11.45, 7.51, 19.06], [-9.7, 5.11, 29.08], [-7.74, 7.06, 27.2], [-9.7, 5.11, 25.15], [-7.72, 7.0, 23.25], [-9.77, 5.34, 21.03], [-8.03, 7.8, 19.05], [-5.78, 5.11, 29.08], [-3.83, 7.06, 27.2], [-5.78, 5.11, 25.15], [-3.79, 7.02, 23.2], [-5.77, 5.37, 20.93], [-3.73, 7.74, 18.96], [-1.87, 5.11, 29.08], [-15.57, 7.06, 27.2], [-1.87, 5.11, 25.15], [-15.63, 6.96, 23.24], [-1.83, 5.16, 20.93], [-15.53, 7.39, 18.92], [-13.61, 1.2, 29.08], [-11.66, 3.15, 27.2], [-13.61, 1.2, 25.15], [-11.71, 3.27, 23.08], [-13.61, 0.89, 21.32], [-11.81, 2.91, 19.87], [-9.7, 1.2, 29.08], [-7.74, 3.15, 27.2], [-9.7, 1.2, 25.15], [-7.71, 3.38, 23.02], [-9.69, 1.22, 21.43], [-7.84, 3.11, 19.69], [-5.78, 1.2, 29.08], [-3.83, 3.15, 27.2], [-5.78, 1.2, 25.15], [-3.85, 3.32, 23.08], [-5.79, 1.22, 21.29], [-3.82, 2.98, 19.46], [-1.87, 1.2, 29.08], [-15.57, 3.15, 27.2], [-1.87, 1.2, 25.15], [-15.53, 3.22, 23.17], [-1.8, 1.23, 21.26], [-15.16, 2.74, 19.41]], "relaxed_positions_A": [[-9.78, 5.69, 6.76], [-7.18, 4.98, 7.41], [-8.45, 0.05, 7.9], [-5.87, 7.2, 8.02], [-8.48, 2.69, 8.31], [-5.85, 1.88, 8.98], [-9.8, 4.86, 9.4], [-7.12, 4.04, 9.85], [-9.75, 7.44, 10.14], [-7.19, 6.63, 10.54], [-8.47, 1.83, 11.02], [-5.94, 1.01, 11.5], [-8.55, 4.42, 11.76], [-5.87, 3.6, 12.19], [-9.76, 6.64, 12.7], [-7.1, 5.82, 13.12], [-9.69, 1.41, 13.41], [-7.16, 0.58, 13.86], [-8.47, 3.62, 14.33], [-5.91, 2.8, 14.74], [-8.51, 6.21, 15.07], [-5.84, 5.37, 15.46], [-9.75, 0.58, 15.97], [-7.03, 7.55, 16.53], [-9.73, 3.1, 16.84], [-7.16, 2.34, 17.02], [-8.44, 5.34, 17.55], [-5.87, 4.58, 18.04], [-4.56, 5.69, 6.76], [-1.96, 4.98, 7.41], [-3.23, 0.05, 7.9], [-0.65, 7.2, 8.02], [-3.27, 2.69, 8.31], [-0.63, 1.88, 8.98], [-4.59, 4.86, 9.4], [-1.9, 4.04, 9.85], [-4.54, 7.44, 10.14], [-1.97, 6.63, 10.54], [-3.25, 1.83, 11.02], [-0.72, 1.01, 11.5], [-3.33, 4.42, 11.76], [-0.65, 3.6, 12.19], [-4.55, 6.63, 12.7], [-1.88, 5.83, 13.11], [-4.47, 1.4, 13.4], [-1.93, 0.58, 13.87], [-3.24, 3.61, 14.33], [-0.7, 2.81, 14.78], [-3.29, 6.21, 15.05], [-0.62, 5.42, 15.46], [-4.52, 0.57, 15.94], [-1.87, 7.59, 16.57], [-4.52, 3.09, 16.74], [-1.93, 2.4, 17.11], [-3.26, 5.35, 17.53], [-0.69, 4.76, 18.05], [-15.0, 5.69, 6.76], [-12.4, 4.98, 7.41], [-13.66, 0.05, 7.9], [-11.09, 7.2, 8.02], [-13.7, 2.69, 8.31], [-11.06, 1.88, 8.98], [-15.02, 4.86, 9.4], [-12.34, 4.04, 9.85], [-14.97, 7.44, 10.14], [-12.41, 6.63, 10.54], [-13.69, 1.83, 11.02], [-11.16, 1.01, 11.5], [-13.76, 4.42, 11.76], [-11.09, 3.6, 12.19], [-14.98, 6.64, 12.69], [-12.31, 5.83, 13.11], [-14.91, 1.41, 13.41], [-12.37, 0.6, 13.86], [-13.67, 3.63, 14.33], [-11.11, 2.82, 14.79], [-13.73, 6.24, 15.03], [-11.06, 5.41, 15.48], [-14.97, 0.6, 15.96], [-12.34, 7.63, 16.5], [-14.95, 3.19, 16.74], [-12.4, 2.42, 17.1], [-13.68, 5.42, 17.5], [-11.06, 4.73, 18.09], [-13.62, 5.1, 29.06], [-11.66, 7.06, 27.18], [-13.62, 5.1, 25.14], [-11.65, 6.97, 23.32], [-13.7, 5.13, 21.19], [-11.44, 7.53, 19.07], [-9.71, 5.1, 29.06], [-7.75, 7.06, 27.18], [-9.71, 5.1, 25.14], [-7.72, 7.02, 23.27], [-9.77, 5.35, 21.1], [-8.09, 7.88, 19.02], [-5.79, 5.1, 29.06], [-3.84, 7.06, 27.18], [-5.79, 5.1, 25.14], [-3.8, 7.03, 23.19], [-5.76, 5.36, 21.03], [-3.75, 7.79, 18.97], [-1.88, 5.1, 29.06], [-15.58, 7.06, 27.18], [-1.88, 5.1, 25.14], [-15.66, 6.95, 23.23], [-1.83, 5.11, 21.03], [-15.44, 7.44, 18.96], [-13.62, 1.19, 29.06], [-11.66, 3.15, 27.18], [-13.62, 1.19, 25.14], [-11.71, 3.26, 23.12], [-13.61, 0.92, 21.41], [-11.87, 2.93, 19.88], [-9.71, 1.19, 29.06], [-7.75, 3.15, 27.18], [-9.71, 1.19, 25.14], [-7.69, 3.34, 23.05], [-9.71, 1.24, 21.46], [-7.87, 3.14, 19.69], [-5.79, 1.19, 29.06], [-3.84, 3.15, 27.18], [-5.79, 1.19, 25.14], [-3.88, 3.25, 23.08], [-5.81, 1.22, 21.27], [-3.77, 2.99, 19.47], [-1.88, 1.19, 29.06], [-15.58, 3.15, 27.18], [-1.88, 1.19, 25.14], [-15.57, 3.19, 23.18], [-1.81, 1.19, 21.29], [-15.14, 2.73, 19.41]], "largest_force_eV_per_A": 0.021}, "run_times": ["structure search with the learned potential PET-MAD and D3 (132 atoms): 145 s on 16 vCPUs (Intel Xeon).", "r²SCAN+rVV10 relaxation of a slab in our DFT code, 3 runs (48 to 132 atoms): 69 to 2,769 s each on 16 vCPUs (AMD EPYC).", "r²SCAN+rVV10 single point of a slab in our DFT code, 3 runs (48 to 132 atoms): 123 to 1,236 s each on 16 vCPUs (AMD EPYC, Intel Xeon).", "r²SCAN+rVV10 relaxation of a slab in our DFT code, 4 runs (84 to 132 atoms): 73 to 371 s each on 16 vCPUs (AMD EPYC, Intel Xeon).", "r²SCAN+rVV10 single point of a slab in our DFT code, 4 runs (84 to 132 atoms): 57 to 339 s each on 16 vCPUs (AMD EPYC, Intel Xeon)."]}